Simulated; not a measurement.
{"formula": "Nd2Zn6Ge3", "space_group": "P-62m", "property": "Seebeck coefficient against doping and temperature", "of": {"carriers": "holes"}, "method": {"name": "Boltzmann equation at a constant relaxation time, on r²SCAN's bands with spin–orbit coupling", "program": "VASP 6.6.1 and BoltzTraP2 26.3.1", "known_error": "In our tests on six undoped semimetals at 300 K, it had the wrong sign in four, and missed the measured coefficients by 9 to 177 μV/K. In later tests with our DFT code on ScAs and WSi₂, whose bands overlap by over 1 eV, it had the right signs, and missed their small coefficients by up to 7 μV/K. Our only test on a doped crystal whose bands overlap by over 0.1 eV in r²SCAN was Cu₃SbSe₄, which is really a semiconductor, and there it missed measured coefficients by up to 340 μV/K."}, "notes": ["The bands are VASP's, with its own PAW files, since our DFT code can't give spin–orbit coupling with the PAW files that we made to hold 4f in the core. So their gap without the coupling can differ from the ground state's.", "Each mass is that of one parabolic band with as many holes and the same conductivity or Seebeck coefficient. Those are of the holes alone, and count the undoped crystal's own among them.", "The values without an axis are for grains of all orientations side by side.", "While one sign of carrier conducts, the coefficient depends on how the relaxation time changes with energy, and not on its length. The second set of values has scattering in proportion to the density of states, which in doped crystals missed measurements by more, nearly always falling short, and sometimes had the wrong sign. Among undoped semimetals it had the measured sign in CoSi, NbP, NbAs, TaAs and ScAs, but on r²SCAN's bands not in Fe₂VAl.", "Doping only moves the Fermi level in the static crystal's bands, which is crude at 10²¹ per cm³. Phonon drag and polarons are left out, and whether the crystal can be so doped or so heated isn't calculated.", "The remaining notes are on the crystal's structure and ground state.", "Nd is calculated as trivalent, with its 4f electrons held in the core, so their moment and levels are left out. Its PAW file is pslibrary's, regenerated with an added f projector that was set by agreement with VASP."], "caution": "Some of these results are doubtful; see the notes after them.", "structure": {"cell": {"a": 7.597, "c": 4.081}, "sites": [["Nd", "2c", "1/3", "2/3", 0], ["Zn", "3f", 0.1884, 0, 0], ["Zn", "3g", 0.7108, 0, 0.5], ["Ge", "3g", 0.3802, 0, 0.5]], "relaxed_in": "r²SCAN", "starting_structure": "a measured one from the Crystallography Open Database"}, "values": {"net_doping_per_cm3": [1e+18, 1e+19, 1e+20, 1e+21], "seebeck_coefficient_microvolt_per_K": {"300 K": [-17, -17, -15, 24], "600 K": [-16, -16, -12, 35], "900 K": [-9, -8, -4, 37]}, "seebeck_coefficient_with_scattering_by_density_of_states_microvolt_per_K": {"300 K": [-5, -5, 0, 16], "600 K": [3, 3, 6, 25], "900 K": [12, 12, 14, 28]}, "seebeck_coefficient_by_axis_microvolt_per_K": {"a": {"300 K": [-18, -18, -17, 31], "600 K": [-17, -16, -13, 45], "900 K": [-5, -4, 0, 50]}, "c": {"300 K": [-16, -16, -14, 17], "600 K": [-16, -16, -12, 21], "900 K": [-14, -13, -10, 20]}}, "conductivity_over_relaxation_time_1e18_per_ohm_m_s": {"300 K": [67, 67, 65, 75], "600 K": [71, 71, 70, 80], "900 K": [77, 77, 77, 86]}, "conductivity_over_relaxation_time_by_axis_1e18_per_ohm_m_s": {"a": {"300 K": [56, 56, 54, 61], "600 K": [59, 59, 58, 67], "900 K": [64, 64, 64, 75]}, "c": {"300 K": [90, 90, 87, 100], "600 K": [96, 96, 94, 100], "900 K": [100, 100, 100, 110]}}, "undoped_seebeck_coefficient_microvolt_per_K": {"300 K": -17, "600 K": -16, "900 K": -9}, "undoped_seebeck_coefficient_with_scattering_by_density_of_states_microvolt_per_K": {"300 K": -5, "600 K": 3, "900 K": 12}, "undoped_seebeck_coefficient_by_axis_microvolt_per_K": {"a": {"300 K": -18, "600 K": -17, "900 K": -5}, "c": {"300 K": -16, "600 K": -16, "900 K": -14}}, "undoped_conductivity_over_relaxation_time_1e18_per_ohm_m_s": {"300 K": 67, "600 K": 71, "900 K": 77}, "undoped_conductivity_over_relaxation_time_by_axis_1e18_per_ohm_m_s": {"a": {"300 K": 56, "600 K": 59, "900 K": 64}, "c": {"300 K": 90, "600 K": 96, "900 K": 100}}, "undoped_carriers_of_each_sign_per_cm3": {"300 K": 4.6e+20, "600 K": 5.1e+20, "900 K": 6e+20}, "fermi_level_below_the_valence_band_top_eV": {"300 K": [0.94, 0.94, 0.96, 1.11], "600 K": [0.95, 0.95, 0.96, 1.1], "900 K": [0.95, 0.96, 0.97, 1.1]}, "conductivity_mass_in_electron_masses": {"300 K": [0.34, 0.34, 0.35, 0.39], "600 K": [0.35, 0.35, 0.35, 0.4], "900 K": [0.36, 0.36, 0.37, 0.42]}, "seebeck_mass_in_electron_masses": {"300 K": [0.46, 0.46, 0.5, 1.0], "600 K": [0.54, 0.54, 0.58, 0.94], "900 K": [0.59, 0.6, 0.63, 0.86]}, "highest_power_factor_over_relaxation_time_1e10_W_per_m_K2_s": {"300 K": 4.4, "600 K": 9.7, "900 K": 12}, "doping_at_that_power_factor_per_cm3": {"300 K": 1e+21, "600 K": 1e+21, "900 K": 1e+21}, "seebeck_coefficient_at_that_power_factor_microvolt_per_K": {"300 K": 24, "600 K": 35, "900 K": 37}, "overlap_of_these_bands_eV": 1.12}, "ground_state": {"method": "r²SCAN", "program": "our DFT code", "energy_above_hull_meV_per_atom": 0, "magnetic_order_without_4f_moments": "none"}, "notes_on_the_results": {"notes": ["The undoped crystal's own electrons and holes change the coefficient by 10 μV/K or more up to 10²⁰ per cm³ at 300 K, up to 10²¹ at 600 K and up to 10²¹ at 900 K, and the second set's often at heavier doping and lower temperature too. Those values, of which some even have their sign reversed, hang on the overlap, and on giving electrons and holes the same relaxation time. r²SCAN can close a real gap.", "The bands have an overlap of 1.12 eV, against an overlap of 1.04 eV without spin–orbit coupling. A narrow gap or an overlap can change much with the method, and these results with it. The 4f electrons of Nd are held in the core. That leaves out their moments, which would scatter the carriers, and their levels, which may lie in the gap and trap them.", "Within 0.3 eV of their top, the valence bands have maxima at Γ (one valley).", "BoltzTraP2 interpolated the bands from 642 k-points that symmetry leaves distinct, and misses further points in and around the overlap by about 4 meV.", "If the real crystal has a gap, even HSE06 may leave it too narrow or closed, since the structure was relaxed without one, which can move the bonds that set it.", "The undoped values hang on the overlap, and the coefficient above all on the assumption that electrons and holes have the same relaxation time. At 600 and 900 K the two sets disagree even in its sign, so the bands alone don't settle it.", "The highest power factor is sought among the dopings of 10¹⁷ to 10²¹ per cm³ that give the coefficient the carriers' own sign, and leave the Fermi level within 0.5 eV of the overlap. At 300, 600 and 900 K it is still rising at one of those limits. At 300, 600 and 900 K its coefficient is under 100 μV/K in size, so the carriers' own conduction of heat would leave a poor thermoelectric."]}, "run_times": {"this_property": ["VASP, r²SCAN single point, 2 runs (11 atoms): 78 s (45 k-points, light settings) and 6.1 min (270 k-points) on 4 vCPUs (Intel Xeon).", "VASP, r²SCAN single point with band energies (11 atoms, 270 k-points, bands at 80 k-points): 6.2 min on 16 vCPUs (Intel Xeon).", "VASP, r²SCAN+SOC single point with band energies, 4 runs (11 atoms, 360 k-points): from 30 min (bands at 25 k-points) to 2.0 h (bands at 257 k-points) on 16 vCPUs (Intel Xeon), summing to 5.6 h.", "BoltzTraP2, band interpolation and Boltzmann transport (11 atoms, 24 bands, 642 irreducible k-points): 38 s on 4 vCPUs (AMD EPYC).", "BoltzTraP2, band interpolation and search for valleys (11 atoms, 24 bands, 642 irreducible k-points): 26 s on 4 vCPUs (AMD EPYC).", "Together these used 91 vCPU-hours."]}}